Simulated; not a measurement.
{"formula": "Sr5Ir3O12", "space_group": "P-62m", "property": "band gap", "method": {"name": "HSE06, without phonons or spin–orbit coupling", "program": "dft", "known_error": "In our tests HSE06 left no gap in two magnets that are measured to have one of about 1 eV or more."}, "notes": ["The calculation keeps the crystal's symmetry, so it could miss a gap that needs orbitals or charges to order, or atoms to pair.", "Spin–orbit coupling, which is left out, can open a gap in a partly filled 4d or 5d shell.", "An atomic sphere holds only a third to three quarters of a 4d or 5d ion's spin.", "The remaining notes are on the crystal's structure and ground state.", "Without a U, r²SCAN can turn an insulating oxide or halide with moments into a metal.", "The magnetic orders were compared without spin–orbit coupling, which is strong on Ir, and can change which is lowest.", "r²SCAN can give a metal moments that are too large, or that the real one lacks, and can choose the wrong order."], "caution": "The crystal's structure or ground state is in some doubt; see the notes after the results.", "structure": {"cell": {"a": 9.874, "c": 3.279}, "sites": [["Sr", "2c", "1/3", "2/3", 0], ["Sr", "3f", 0.2805, 0, 0], ["Ir", "3g", 0.6647, 0, 0.5], ["O", "3f", 0.5409, 0, 0], ["O", "3f", 0.7905, 0, 0], ["O", "6k", 0.214, 0.4416, 0.5]], "relaxed_in": "r²SCAN", "starting_structure": "a guess, made by putting other elements into another crystal's structure, and relaxing or resizing it with learned potentials"}, "values": {"band_gap_eV": 0.0, "sizes_of_the_largest_moments_within_atomic_spheres_μB": {"Ir": 0.78, "O": 0.18}}, "ground_state": {"method": "r²SCAN", "program": "dft", "energy_above_hull_meV_per_atom": 0, "band_gap_eV": 0.0, "band_gap_with_spin_orbit_eV": 0.0, "magnetic_order": "ferrimagnetic", "kind_of_order_is_decided_in_this_method": false}, "notes_on_the_results": {"notes": ["It isn't counted as a half-metal in HSE06: the majority spin has a gap of 0.84 eV, but the Fermi level lies at or beyond its upper edge.", "The remaining notes are on the crystal's structure and ground state.", "The magnetic order is undecided, since the lowest states are too close to rank with confidence.", "Spin–orbit coupling takes the ground state's density of states at the Fermi level from 0.19 to 0.24 per eV per atom."]}, "run_times": {"this_property": ["HSE06 single point with band energies, with its SCF unconverged, 2 runs (20 atoms, 72 k-points, bands at 9 k-points, spin-polarised): 1.9 to 3.2 min each on 16 vCPUs (AMD EPYC).", "PBEsol+U single point, 4 runs (20 atoms, 20 k-points, spin-polarised): 14 to 38 s each on 4 vCPUs (AMD EPYC), summing to 1.8 min.", "PBEsol+U search for the lowest filling of the orbitals (20 atoms, 20 k-points, spin-polarised, light settings): 2.0 min on 4 vCPUs (AMD EPYC).", "HSE06 single point with band energies (20 atoms, 72 k-points, bands at 9 k-points, spin-polarised): 7.2 min on 32 vCPUs (AMD EPYC).", "Together these used 5.5 vCPU-hours."]}}